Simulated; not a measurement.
{"property": "core-level binding energies and their shifts (XPS)", "surface": "bare bixbyite In₂O₃(111)", "species": "SiH2Cl2 (dichlorosilane), after a reaction on the surface. It is split into ClH2Si (bonded to the surface's O) and Cl (bonded to the surface's In). Within the adsorbate 1 Si–Cl bond opened.", "structure_from": "r²SCAN+rVV10 in our DFT code relaxed it, after a search with a learned potential. That search was for the whole adsorbate and met this product on the way, so other products may lie lower, and the barrier to it wasn't calculated. In that functional it lies at -3.11 eV from the clean slab and the free adsorbate.", "series": ["Core levels of the products of the adsorption of the chlorosilanes on bare bixbyite In₂O₃(111), changing the number of Cl", "Core levels of the products of the adsorption of the disubstituted silanes, SiH2X2, on bare bixbyite In₂O₃(111), changing the group X", "Core levels of the products of the adsorption of SiH2Cl2 on bare oxides, changing the oxide", "Core levels of the products of the adsorption of SiH2Cl2 on bixbyite In₂O₃(111), changing how the surface is ended"], "slab": "The slab was cut from the bulk crystal, with 3 trilayers, of which the lowest is held. Its back is bare and relaxed. Here its cell has 72 O, 48 In, Si, 2 H and 2 Cl in all, on 1.78 nm², which makes 0.56 of the added species per nm².", "definition": "A binding energy is the energy that takes one electron out of that atom's core shell, with the other electrons relaxed and the nuclei held, as in the main line of an X-ray photoelectron spectrum (XPS). It counts from the clean face's vacuum level, with the substrate's own lines held where they are on the clean face, as spectra are aligned in practice. A measured spectrum counts from the sample's Fermi level, and so lies several eV lower, so it's the distances between the lines here, the substrate's included, that compare with one. A shift is this line less the other, so that a positive one is a higher binding energy. Its initial-state part is the change in the depth of the shell's Kohn–Sham level without a hole, and its final-state part is the rest, which is negative where the hole is better screened. Satellites, multiplets and vibrations are left out.", "method": "Plane-wave PAW DFT in VASP 6.6.1, in r²SCAN, HSE06 and PBEsol, all on that one structure, with a cutoff of 450 eV, real-space projectors, Gaussian smearing of 0.05 eV, the Γ point, and the Coulomb kernel cut off across the vacuum. The PAW files are O, In_d, Si_GW, H and Cl_GW. Each energy is the difference of two self-consistent total energies, with and without the hole (ΔSCF). The hole is spherical and has no spin, and the rest of the core is frozen. The runs have no spin. The electron leaves the slab. Our own classical correction turns the thin slab, with a hole in every cell, into a thick solid with one hole. It treats the hole as a charge in a layered dielectric (after Komsa and Pasquarello, Phys. Rev. Lett. 110, 095505, 2013), whose permittivity is the slab's own answer to a field in r²SCAN. With a hole the bands' fillings are held, with few or no empty bands, so VASP's warnings of too few bands and of their order are expected. The energy is minimised until a step gains under 3 meV, or for at most 16 steps (twice, if those still gain over 30), in PBEsol from the ground state's orbitals, and then in each other functional from the last one's. That aims at the state which grows out of the ground state, though where the hole pulls an empty level down, electrons can drift into it. Charges are Bader's, from critic2, and count the hole's own. They're only a rough guide to a shift, since a hole makes its atom's basin swell, and the border between two atoms of one element moves easily. So a species' gain of Bader electrons overstates what the hole draws from the slab, most of all where its atom is bonded to the surface. A bond here is a distance within about 0.4 Å of the sum of two covalent radii. For H that is 0.3 Å, so a line's fragment may be named without an H that bridges to the surface.", "scale": "The calculation gives only differences, so each functional is made to match one measured line of each element, which no shift depends on: Si 2p3/2 at 107.1 eV in SiH4 gas (our estimate from the 107.3 eV that Ozaki et al., 2016 give for Si 2p, which we take for the doublet's centre); Cl 2p3/2 at 207.39 eV in HCl gas (as given by Beach, 1985); In 3d5/2 at 443.9 eV from the Fermi level in indium (as given by the X-Ray Data Booklet), with HSE06 made to match r²SCAN on InMe3 gas instead; O 1s at 539.9 eV in H2O gas (as given by Ozaki et al., 2016). ", "known_errors": "Our lab check was on OH, water and small molecules on oxides, half of them on TiO₂. r²SCAN missed 14 measured shifts between two lines of one element in one sample by 0.30 eV on average, or 11% of their mean size (HSE06 by 0.31 eV and PBEsol by 0.29 eV), and by 1.1 at most, and had the right sign in 14 of the 14 of 0.2 eV or more. It missed 4 distances between lines of unlike elements by 0.34 eV on average, or 0.16% (HSE06 by 0.26 eV and PBEsol by 0.53 eV), and by 0.5 at most. That met our own marks. It had no case like this one, with such a species on this sort of substrate, so these values' errors may be larger. The scale of In is set in a metallic crystal, and carries over to other materials less well. On such scales r²SCAN's binding energies of gases were off from measurements by -0.1 to +0.1 eV for Sn, -1.2 to -0.3 eV for Ti, -1.1 to -0.3 eV for Cr, +0.3 to +0.4 eV for Fe and +0.2 to +0.9 eV for Co (at most 0.3%), and no other element was tested. A distance between such a line and another element's has that error too, and shifts between like compounds should be surer. On the molecules by which we chose the PAW files, r²SCAN's shifts differed on average from those of all-electron PySCF, whose whole core relaxes, by 0.18 eV for Si (7%; 6 molecules; 0.11 eV in the final-state part alone), 0.09 eV for Cl (3%; 7 molecules; 0.03 eV in the final-state part alone), 0.04 eV for In (2%; 3 molecules; 0.08 eV in the final-state part alone) and 0.03 eV for O (2%; 8 molecules; 0.05 eV in the final-state part alone). In tests on a few insulators and semiconductors, a line moved by 0.03 eV on average and 0.16 at most with the holes twice as far apart, at the same coverage (21 holes, in PBEsol); by 0.03 eV on average and 0.10 at most with a thicker slab (9 holes, in PBEsol); by 0.01 eV on average and 0.08 at most with a finer k-mesh (15 holes, in PBEsol); by 0.03 eV on average and 0.13 at most with a cutoff of 600 eV and exact projectors (9 holes, in r²SCAN). Between our thin slabs of one compound, the distance of the substrate's own lines from each other varies by up to about 0.4 eV (0.7 in SrTiO₃). No shift of a surface species from a free molecule was checked against measurements, and such a one also has the error of the face's vacuum level. The lines are for this coverage, and include the field of the species in the other cells. In three PBEsol tests outside metals, a quarter of the coverage moved a line by 0.14 to 0.37 eV, or 14 to 27% of the species' change to the vacuum level. A line also depends on its structure: bonds 0.02 Å shorter moved one molecule's Hf 4f by 0.22 eV.", "substrate": {"about": "Its own lines are of a hole on one atom near the clean slab's middle, which is only 4 Å under its outermost atoms, moved by their initial-state shifts to the mean of that element's atoms there.", "binding_energy_eV": {"In 3d5/2": {"r²SCAN": 449.37, "HSE06": 449.38, "PBEsol": 449.3}, "O 1s": {"r²SCAN": 534.94, "HSE06": 534.9, "PBEsol": 535.11}}, "standard_deviation_of_those_atoms'_levels_in_r²SCAN_eV": {"In": 0.1, "O": 0.14}, "electronic_permittivity_in_the_slab's_middle_in_r²SCAN": 4.5, "change_of_the_vacuum_level_from_the_clean_face's_in_r²SCAN_eV": -0.05}, "lines": [{"line": "Si 2p3/2", "atom": "Si1", "which_is": "Si in ClH2Si, bonded to 2 H and Cl, and to O of the surface", "atoms_like_it_with_itself": 1, "bond_lengths_ang": {"H": [1.47, 1.47], "Cl": [2.13], "surface O": [1.62]}, "height_over_the_clean_face's_outermost_heavy_atom_ang": 1.7, "binding_energy_eV": {"r²SCAN": 107.71, "HSE06": 107.76, "PBEsol": 107.54}, "shifts": [{"from": "free SiH2Cl2's Si bonded to 2 H and 2 Cl", "eV": {"r²SCAN": -1.14, "HSE06": -1.12, "PBEsol": -1.2}, "initial-state_part_in_r²SCAN_eV": 0.0, "final-state_part_in_r²SCAN_eV": -1.14}], "in_r²SCAN": {"bader_charge_without_and_with_the_hole_e": [2.82, 2.25], "species'_gain_of_bader_electrons_with_the_hole": 0.33, "correction_for_the_hole's_images_already_included_eV": 1.97}}, {"line": "Cl 2p3/2", "atom": "Cl2", "which_is": "Cl, bonded to 2 In of the surface", "atoms_like_it_with_itself": 1, "bond_lengths_ang": {"surface In": [2.67, 2.71]}, "height_over_the_clean_face's_outermost_heavy_atom_ang": 0.9, "binding_energy_eV": {"r²SCAN": 203.38, "HSE06": 203.34, "PBEsol": 203.4}, "shifts": [{"from": "free SiH2Cl2's Cl bonded to Si", "eV": {"r²SCAN": -3.08, "HSE06": -3.1, "PBEsol": -3.05}, "initial-state_part_in_r²SCAN_eV": -1.06, "final-state_part_in_r²SCAN_eV": -2.02}], "in_r²SCAN": {"bader_charge_without_and_with_the_hole_e": [-0.67, 0.03], "species'_gain_of_bader_electrons_with_the_hole": 0.28, "correction_for_the_hole's_images_already_included_eV": 1.8}}, {"line": "Cl 2p3/2", "atom": "Cl3", "which_is": "Cl in ClH2Si, bonded to Si", "atoms_like_it_with_itself": 1, "bond_lengths_ang": {"Si": [2.13]}, "height_over_the_clean_face's_outermost_heavy_atom_ang": 1.5, "binding_energy_eV": {"r²SCAN": 205.75, "HSE06": 205.74, "PBEsol": 205.64}, "shifts": [{"from": "free SiH2Cl2's Cl bonded to Si", "eV": {"r²SCAN": -0.71, "HSE06": -0.7, "PBEsol": -0.82}, "initial-state_part_in_r²SCAN_eV": 0.77, "final-state_part_in_r²SCAN_eV": -1.48}], "in_r²SCAN": {"bader_charge_without_and_with_the_hole_e": [-0.76, -0.01], "species'_gain_of_bader_electrons_with_the_hole": 0.16, "correction_for_the_hole's_images_already_included_eV": 1.95}}, {"line": "In 3d5/2", "atom": "In4", "which_is": "surface In bonded to 5 O, and to Cl of the species", "atoms_like_it_with_itself": 2, "bond_lengths_ang": {"O": [2.13, 2.17, 2.17, 2.18, 2.31], "species Cl": [2.71]}, "height_over_the_clean_face's_outermost_heavy_atom_ang": -0.8, "binding_energy_eV": {"r²SCAN": 449.33, "HSE06": 449.33, "PBEsol": 449.28}, "shifts": [{"from": "the substrate's own line", "eV": {"r²SCAN": -0.03, "HSE06": -0.05, "PBEsol": -0.02}, "initial-state_part_in_r²SCAN_eV": -0.14, "final-state_part_in_r²SCAN_eV": 0.11}], "in_r²SCAN": {"bader_charge_without_and_with_the_hole_e": [1.9, 2.31], "range_of_the_like_atoms'_initial-state_shifts_from_this_one_eV": [0.0, 0.26], "correction_for_the_hole's_images_already_included_eV": 1.68}}, {"line": "O 1s", "atom": "O5", "which_is": "surface O bonded to 3 In, and to Si of the species", "atoms_like_it_with_itself": 1, "bond_lengths_ang": {"In": [2.34, 2.37, 2.43], "species Si": [1.62]}, "height_over_the_clean_face's_outermost_heavy_atom_ang": 0.2, "binding_energy_eV": {"r²SCAN": 536.73, "HSE06": 536.68, "PBEsol": 536.76}, "shifts": [{"from": "the substrate's own line", "eV": {"r²SCAN": 1.79, "HSE06": 1.78, "PBEsol": 1.65}, "initial-state_part_in_r²SCAN_eV": 0.97, "final-state_part_in_r²SCAN_eV": 0.82}], "in_r²SCAN": {"bader_charge_without_and_with_the_hole_e": [-1.51, -0.91], "correction_for_the_hole's_images_already_included_eV": 1.81}}], "agreement_of_the_functionals": {"shifts_whose_sign_they_agree_on": 4, "shifts_whose_sign_they_disagree_on": 0, "other_shifts_within_0.1_eV_of_zero_in_one_or_more": 1, "their_mean_span": "0.08 eV, or 6% of the shifts' mean size"}, "clean_face's_top_atoms'_binding_energies_in_r²SCAN_eV": ["O bonded to 3 In, 0.0 Å deep: 534.11", "In bonded to 6 O, 0.8 Å deep: 448.85", "In bonded to 6 O, 1.1 Å deep: 449.18", "In bonded to 5 O, 0.9 Å deep: 449.55", "O bonded to 4 In, 1.8 Å deep: 534.76", "O bonded to 3 In, 0.4 Å deep: 534.51", "O bonded to 3 In, 0.5 Å deep: 534.94"], "structure": {"about": "In Å, with z along the outward normal. The atoms with lines are numbered, and the rest of the species and the slab's nearest atoms follow.", "cell_ang": [[14.324, 0.0, 0.0], [-7.162, 12.405, 0.0], [0.0, 0.0, 21.0]], "atoms": ["Si1 0.00 0.00 0.00", "Cl2 5.54 -3.12 -0.84", "Cl3 -2.10 0.27 -0.19", "In4 3.81 -1.87 -2.51", "O5 0.52 0.15 -1.53", "H 0.17 -1.36 0.55", "H 0.45 1.08 0.90", "O 3.94 0.11 -1.72", "O 5.56 -1.17 -3.58", "O 4.19 -3.78 -3.46", "O 2.00 -2.98 -2.03", "O 2.19 -0.76 -3.72", "In 2.33 1.14 -2.63", "In -1.11 1.36 -2.76", "In 0.49 -1.83 -2.94", "In 5.79 -5.03 -2.69", "O -1.30 -0.60 -3.52", "O 0.64 2.00 -3.75", "O 7.57 -3.69 -3.23", "In 7.61 -1.63 -3.01", "In 5.59 0.96 -2.82", "In 2.45 -4.96 -2.60", "O 2.30 3.10 -1.75", "O -1.10 -3.04 -2.21"]}, "run_times": ["the ground state of a slab in VASP, in PBEsol and then r²SCAN and then HSE06, with its answer to a field (125 atoms): 4,609 s on 16 vCPUs (AMD EPYC).", "a core hole of a slab in VASP, in PBEsol and then r²SCAN and then HSE06, 5 runs (125 atoms): 1,975 to 3,488 s each on 16 vCPUs (AMD EPYC, Intel Xeon)."]}